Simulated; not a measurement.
{"formula": "GaAlP2S8", "space_group": "P222", "property": "large polarons", "method": {"name": "r²SCAN+rVV10, by Fröhlich's model and Feynman's solution of it, from the band masses, the Born charges and the vibrations at Γ, with the response to a field in r²SCAN", "program": "dft", "known_error": "In our tests on six simple semiconductors and halides, the electrons' coupling lay within 20% of the value that follows from measurements in five (listed by Devreese, arXiv:cond-mat/0004497) and was half of it in CuCl (whose measured phonon we took from memory), and holes, edges of d or f bands and compounds of Pb, Bi or Po weren't tested."}, "notes": ["Masses are in electron masses, at the polar phonons' energy from each band edge, and α is the Fröhlich coupling. The model leaves out short-range forces, which can trap a carrier whatever its α.", "Here k is in the reciprocal vectors of the cell that is given.", "The remaining notes are on the crystal's structure and ground state.", "The gap in r²SCAN+rVV10 is typically 20 to 30% too narrow, by our tests."], "caution": "Some of these results are doubtful; see the notes after them.", "values": {"electron_frohlich_coupling": null, "electron_polaron_binding_meV": null, "electron_polaron_mass_m_e": null, "hole_frohlich_coupling": 1.34, "hole_polaron_binding_meV": 68, "hole_polaron_mass_m_e": 2.6, "mean_longitudinal_polar_phonon_meV": 50}, "structure": {"cell": {"a": 5.649, "b": 5.728, "c": 9.343}, "sites": [["Ga", "1a", 0, 0, 0], ["Al", "1f", 0.5, 0, 0.5], ["P", "1c", 0, 0.5, 0], ["P", "1d", 0, 0, 0.5], ["S", "4u", 0.2128, 0.2781, 0.1168], ["S", "4u", 0.2252, 0.2051, 0.6199]], "relaxed_in": "r²SCAN+rVV10", "starting_structure": "a calculated one, made by putting other elements into a structure from the Materials Project or the Crystallography Open Database and relaxing it with the learned potential PET-OMat"}, "ground_state": {"method": "r²SCAN+rVV10", "program": "dft", "energy_above_hull_meV_per_atom": 38, "magnetic_order": "none"}, "notes_on_the_results": {"notes": ["ε∞ is 3.97 and ε₀ is 5.19, and 1/ε∞ − 1/ε₀, as a mean over directions, is 0.0578. The longitudinal polar modes that screen most lie between 36 and 73 meV.", "Electrons, at a point near k = (0.5, 0.4, 0): the conductivity mass is 2.6, and α uses ⟨√m⟩² = 2.6. Summed over the polar modes, α is 1.59, and with a mean phonon of 49 meV the length √(ħ/2mω) is 5.4 Å. The polaron is bound by 79.9 meV, and its mass is 3.8. With the band's anisotropy, the coupling adds to the polaron's mass, to first order, as α = 2.10 would in a round band. By direction and band, the masses run from about 0.76 to 13 or more, so one mass stands for them only roughly. So heavy a carrier, with so short a length, may really be a small polaron, which this model doesn't describe. Many carriers would lie further from the edge than the band was followed, so the conductivity mass and the polaron's mass are rough. None of these numbers for the electrons counts as a value, since in some directions their band turns back short of the energy at which its mass is fitted, so that the fitted masses jump from one direction to the next, and since in r²SCAN+rVV10 another valley at a point near k = (0.35, 0.39, 0.5), or a flat stretch of the band, lies within 0.05 eV of their edge, and the model leaves that out.", "Holes, at the zone-boundary point k = (0.5, 0, 0): the conductivity mass is 2.0, and α uses ⟨√m⟩² = 1.9. Summed over the polar modes, α is 1.34, and with a mean phonon of 50 meV the length √(ħ/2mω) is 6.4 Å. The polaron is bound by 67.6 meV, and its mass is 2.6.", "Each band within 0.12 eV of an edge is calculated out to 0.4 Å⁻¹ from it, and interpolated smoothly between the calculated directions. The conductivity mass is from the carriers' mean squared speed in those bands, by Boltzmann's weights. Their kT is set to two fifths of the phonons' energy, so that a parabolic band's current would be carried at that energy.", "For the coupling and the range of masses, a band is taken as a parabola in each direction, which understates α and the polaron's mass where it flattens further out. Where it doesn't reach the phonons' energy, the parabola is fitted where it comes nearest to that, and is rough. In the coupling, a split-off band counts by its Boltzmann factor at 300 K, or is left out if it's over 0.04 eV away and flat in some direction. A polaron's mass is the conductivity mass times the factor that Feynman's whole solution gives for the ellipsoid that best fits its band.", "The stiffness against its softest strain is too small, or too uncertain, to tell whether the structure is mechanically stable.", "The remaining notes are on the crystal's structure and ground state.", "The crystal's relaxation moved far from the starting structure."]}, "run_times": {"this_property": ["r²SCAN+rVV10 finite-difference Γ-point phonons with their ground state (12 atoms, 75 k-points): 77 s on 16 vCPUs (AMD EPYC).", "r²SCAN DFPT permittivity and Born charges with their ground state (12 atoms, 75 k-points, further k-points of its own for the field's response): 16 s on 16 vCPUs (AMD EPYC).", "r²SCAN+rVV10 single point with band energies, 2 runs (12 atoms, 36 k-points): 11 s (bands at 98 k-points) and 13 s (bands at 56 k-points) on 16 vCPUs.", "r²SCAN+rVV10 single point with band energies, 3 runs (12 atoms, 36 k-points): from 11 s (bands at 4 k-points) to 14 s (bands at 14 k-points) on 4 vCPUs (AMD EPYC), summing to 38 s.", "r²SCAN+rVV10 single point with band energies, 4 runs (12 atoms, 36 k-points, bands at 10 k-points): 8 to 22 s each on 4 vCPUs (Intel Xeon), summing to 61 s.", "Together these used 38 vCPU-minutes."]}}